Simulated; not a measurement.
{"formula": "Cr3SnS8", "space_group": "R-3m", "property": "magnetic moments under pressure", "method": {"name": "r²SCAN, from cells of slightly less and more volume with the shape and atoms relaxed, at 0 K", "program": "dft", "known_error": "In our tests of r²SCAN on three strongly magnetic metals, the net moment's fall with pressure was within 12% of the measured one in two of them, but three times too small in YFe₂, and in 29 crystals whose d ln m/d ln V was 1 or more, another meta-GGA found no magnetic order in half, and typically differed by a factor of two in the rest."}, "notes": ["The values leave out spin–orbit coupling.", "The remaining notes are on the crystal's structure and ground state.", "Without a U, r²SCAN can turn an insulating sulfide or selenide with moments into a metal, as r²SCAN did GaV₄S₈ in our tests, though most such metals had no gap in HSE06 either.", "r²SCAN can give a metal moments that are too large, or that the real one lacks, and can choose the wrong order."], "caution": "The crystal's structure or ground state is in some doubt; see the notes after the results.", "structure": {"cell": {"a": 6.753, "c": 18.147}, "sites": [["Cr", "9d", 0.5, 0, 0.5], ["Sn", "3a", 0, 0, 0], ["S", "6c", 0, 0, 0.2407], ["S", "18h", 0.1675, 0.8325, 0.5754]], "relaxed_in": "r²SCAN", "starting_structure": "a calculated one from the Materials Project"}, "values": {"log_moment_slope_with_log_volume": 0.68, "hydrostatic_bulk_modulus_GPa": 43.7}, "ground_state": {"method": "r²SCAN", "program": "dft", "energy_above_hull_meV_per_atom": 138, "magnetic_order": "ferromagnetic", "kind_of_order_is_decided_in_this_method": false}, "notes_on_the_results": {"notes": ["With 2% less and more volume (steps of 0.02 in ln V), and the shape and atoms relaxed, in the same magnetic order, the pressure changes by +0.92 and −0.83 GPa, which is a bulk modulus of 43.7 GPa. Each 1% of volume changes a by 0.34% and c by 0.32%.", "The integral of the spin density's size, which is 0.89 μB per atom, changes by −1.35% when squeezed and by +1.35% when stretched, so d ln m/d ln V is 0.68. The net moment changes by +0.034 and −0.033 μB per formula unit.", "The remaining notes are on the crystal's structure and ground state.", "The magnetic order is undecided, since the lowest states are too close to rank with confidence."]}, "run_times": {"this_property": ["r²SCAN relaxation in a fixed cell, 7 runs (12 atoms, 432 k-points, spin-polarised): from 12 s (1 step) to 31 s (4 steps) on 16 vCPUs (AMD EPYC), summing to 2.2 min."]}}